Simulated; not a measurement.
{"formula": "K2Mn(SO4)2·2H2O", "space_group": "P-1", "property": "orbital make-up of the electronic states", "method": {"name": "r²SCAN+U (U = 1.7 eV on Mn), with Löwdin's projections of the states", "program": "our DFT code", "known_error": "In our tests on eleven compounds of Cr to Ni, VASP's U, which acts on other orbitals than our DFT code's, gave the d states 1 to 9 points more of the valence edge, in one made the lowest empty state another band's, and moved the d states' centre up by up to 0.4 eV and the anion's p down by up to 0.6 in the five where those were compared, while another choice of orbitals often changes a share by 10 to 60% of itself."}, "notes": ["Our DFT code projects the states on free atoms' orbitals, made orthogonal by Löwdin's method, and our own script averages over energy, so counts and shares are approximate.", "A shell's centre is the mean energy of the middle 80% of its filled states, over all its element's atoms, and its marks are the means around their 10% and 90% points. Its count includes its share of the bonds, so a formally empty shell has one too.", "What a shell has below the lowest energy that is counted, as in the 2s bands of N, O and F, is left out, so its count can be short.", "Energies are from the valence-band top, and states are counted down to −12 eV, or −17 for K 3p. A shell may have gaps between its marks, so its centre is a mean and needn't be a level. Weight in a distant band can pull a mark far out, and the centre too.", "The U lowers the filled states of the shell that it acts on and raises the empty ones, so these figures depend on its size.", "The shares of the highest filled and the lowest empty state are means over any states that are degenerate with them. Those within 0.3 eV can differ, since a flatter band nearby can outweigh that state.", "The remaining notes are on the crystal's structure and ground state.", "In our tests on oxides of divalent Mn or Ni, the gap in r²SCAN with a U was mostly too narrow, by up to 1.8 eV.", "r²SCAN+U can choose the wrong magnetic order, or give one to a crystal that really has none."], "caution": "Some of these results are doubtful; see the notes after them.", "values": {"filled_shells": {"K 3p": {"electrons_per_atom": 6.0, "centre_eV": -11.99, "lower_mark_eV": -12.1, "upper_mark_eV": -11.9}, "Mn 3d": {"electrons_per_atom": 5.2, "centre_eV": -1.93, "lower_mark_eV": -4.7, "upper_mark_eV": -0.2}, "H 1s": {"electrons_per_atom": 0.4, "centre_eV": -8.34, "lower_mark_eV": -9.6, "upper_mark_eV": -5.4}, "S 3p": {"electrons_per_atom": 1.2, "centre_eV": -6.92, "lower_mark_eV": -7.6, "upper_mark_eV": -4.7}, "O 2p": {"electrons_per_atom": 5.0, "centre_eV": -3.94, "lower_mark_eV": -8.0, "upper_mark_eV": -1.3}}, "shares_within_0.3_eV_of_the_valence_band_top_percent": {"Mn 3d": 54, "O 2p": 41, "the rest": 4}, "shares_within_0.3_eV_of_the_conduction_band_bottom_percent": {"Mn 3d": 7, "H 1s": 7, "O 2p": 4, "the rest": 83}, "shares_of_the_highest_filled_state_percent": {"Mn 3d": 55, "O 2p": 41, "the rest": 3}, "shares_of_the_lowest_empty_state_percent": {"H 1s": 6, "O 2p": 2, "Mn 3d": 2, "the rest": 89}}, "structure": {"cell": {"a": 6.543, "b": 7.312, "c": 10.693, "alpha": 72.76, "beta": 74.07, "gamma": 69.93}, "sites": [["K", "2i", 0.2102, 0.249, 0.0994], ["K", "2i", 0.2635, 0.733, 0.43], ["Mn", "2i", 0.2465, 0.0321, 0.7496], ["H", "2i", 0.1616, 0.4315, 0.7173], ["H", "2i", 0.2638, 0.6563, 0.8612], ["H", "2i", 0.3694, 0.6769, 0.7082], ["H", "2i", 0.3659, 0.3355, 0.7923], ["S", "2i", 0.2559, 0.7748, 0.075], ["S", "2i", 0.2679, 0.2274, 0.4138], ["O", "2i", 0.0746, 0.3693, 0.36], ["O", "2i", 0.1113, 0.8752, 0.1846], ["O", "2i", 0.142, 0.6585, 0.0417], ["O", "2i", 0.1903, 0.1068, 0.5468], ["O", "2i", 0.235, 0.7271, 0.7721], ["O", "2i", 0.2931, 0.3187, 0.729], ["O", "2i", 0.3087, 0.9327, 0.9558], ["O", "2i", 0.3929, 0.087, 0.323], ["O", "2i", 0.4165, 0.3324, 0.4255], ["O", "2i", 0.4646, 0.6446, 0.1184]], "relaxed_in": "r²SCAN+U (U = 1.7 eV on Mn)", "starting_structure": "a measured one from the Crystallography Open Database"}, "ground_state": {"method": "r²SCAN+U", "program": "our DFT code", "energy_above_hull_meV_per_atom": 0, "magnetic_order": "antiferromagnetic"}, "notes_on_the_results": {"notes": ["The highest energy at which K 3p holds most of the states is −11.88 eV, and the next band begins 1.70 eV above that.", "The rest of the states lies in shells that aren't named, such as most elements' outer s, or in no orbital, as between the atoms. At the conduction-band bottom it is so large that the named shells are a poor description. Most metals' empty p shells aren't projected on, so their neighbours' counts and shares take in part of that weight."]}, "run_times": {"this_property": ["Our DFT code, r²SCAN+U single point with density of states (38 atoms, 48 k-points, 486-point k-mesh for the density of states, spin-polarised): 7.5 min on 16 vCPUs (AMD EPYC)."]}}